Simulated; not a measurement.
{"material": "amorphous Zr₄₀La₃₈Ba₁₅Ge₇ oxide", "nominal_atomic_percent": {"Ba": 5.64, "Ge": 2.63, "La": 14.29, "O": 62.41, "Zr": 15.04}, "how_its_cells_were_made": "The learned potential PET-MAD-S 1.6 cooled 6 melts of about 98 atoms (starting temperature 3900 to 4300 K) at 85 to 96 K/ps, with its pressure corrected to DFT's, to 45% of their starting temperature, and then to 300 K in a few ps. VASP, in r²SCAN+rVV10 without spin, then relaxed each glass's atoms and volume at 0 K. Springs kept the hot anions from pairing. So fast a quench leaves more disorder than a real glass has, and the composition may really crystallise or unmix.", "cell": "Number 3 of 6. One cell's values scatter about the glass's.", "atoms_in_the_cell": {"Ba": 6, "Ge": 3, "La": 14, "O": 63, "Zr": 15}, "structure": {"method": "A learned potential's quench, last relaxed in r²SCAN+rVV10 by our DFT code.", "cubic_cell_side_angstrom": 11.661, "positions_angstrom": {"Ba": [[2.19, 11.02, 9.22], [9.13, 9.16, 1.4], [7.03, 10.86, 9.99], [5.41, 7.65, 4.32], [0.5, 11.59, 1.36], [1.94, 7.57, 7.47]], "Ge": [[1.3, 7.88, 2.48], [10.44, 11.4, 9.63], [2.22, 8.38, 11.14]], "La": [[10.24, 8.1, 9.42], [2.19, 1.68, 6.06], [7.92, 2.19, 1.63], [8.14, 2.15, 7.22], [10.49, 10.71, 6.33], [7.7, 10.94, 3.95], [2.06, 5.15, 4.81], [10.81, 5.06, 1.68], [5.72, 7.36, 9.41], [7.27, 6.21, 1.07], [10.41, 7.64, 4.64], [3.63, 5.46, 0.48], [4.34, 1.5, 0.25], [5.05, 9.07, 1.11]], "O": [[2.42, 10.02, 11.65], [6.32, 0.48, 7.73], [3.69, 0.24, 7.28], [6.99, 9.0, 2.7], [0.1, 6.18, 5.79], [7.94, 8.16, 8.88], [1.45, 4.72, 2.5], [4.48, 0.37, 9.96], [4.52, 5.17, 5.02], [9.86, 6.41, 11.26], [6.74, 3.73, 5.41], [11.36, 10.34, 8.57], [3.99, 9.65, 3.2], [6.9, 9.32, 6.1], [10.32, 5.93, 8.47], [4.5, 3.17, 10.01], [6.69, 1.94, 11.26], [0.07, 0.87, 5.79], [9.21, 0.45, 8.6], [2.71, 11.57, 4.6], [5.38, 11.36, 1.46], [2.26, 7.4, 3.87], [1.81, 2.26, 0.39], [0.5, 3.46, 5.5], [5.18, 9.49, 8.55], [9.65, 9.77, 4.3], [11.33, 7.29, 2.41], [8.19, 4.21, 0.03], [6.46, 6.37, 7.24], [3.78, 7.66, 10.79], [10.91, 3.63, 11.49], [9.52, 3.39, 3.23], [4.16, 5.69, 8.23], [9.09, 1.01, 5.29], [5.88, 1.76, 3.15], [9.72, 10.27, 10.78], [8.42, 6.47, 5.38], [6.83, 8.29, 11.49], [11.62, 0.75, 10.45], [3.9, 3.16, 7.09], [1.91, 4.53, 10.43], [2.13, 2.16, 8.87], [4.13, 3.61, 1.82], [3.0, 0.92, 2.17], [6.84, 4.45, 2.85], [5.03, 6.72, 1.8], [1.12, 9.58, 2.8], [9.61, 3.76, 5.93], [0.75, 9.29, 5.78], [1.59, 4.94, 7.44], [3.73, 9.08, 6.04], [0.31, 1.96, 3.05], [8.35, 3.8, 9.09], [8.76, 0.17, 1.99], [9.03, 6.05, 2.87], [1.95, 7.34, 0.93], [9.84, 8.41, 6.96], [11.15, 3.48, 8.83], [3.15, 2.95, 4.19], [6.21, 3.21, 8.14], [1.09, 8.19, 9.85], [5.83, 5.41, 10.94], [5.57, 11.36, 4.95]], "Zr": [[2.93, 4.17, 8.75], [8.33, 4.71, 4.33], [9.81, 4.67, 10.11], [0.75, 2.73, 10.37], [5.17, 10.45, 6.79], [4.43, 11.66, 3.28], [5.18, 3.55, 3.63], [6.66, 3.67, 10.25], [5.44, 4.68, 6.81], [2.33, 9.65, 4.61], [4.75, 1.62, 8.42], [11.21, 4.67, 7.09], [2.05, 2.74, 2.41], [7.92, 7.82, 6.91], [10.68, 2.25, 4.68]]}}, "density": {"method": "The volume that VASP's r²SCAN+rVV10 gave after the learned potential's quench.", "known_error": "It was 4% from the measured density (root mean square) in 45 oxide glasses and dense films.", "g_per_cm3": 5.62}, "thermal_conductivity": {"method": "Calculated by the harmonic theory of Allen and Feldman, in r²SCAN+rVV10 without spin, by our plane-wave PAW DFT code. That relaxed the cell's atoms again at its volume, to 0.003 eV/Å, and found its force constants by perturbation theory, at 500 eV and Γ. They were interpolated to 4×4×4 wavevectors, with the long-ranged forces of the Born charges. A mode's diffusivity sums its couplings to the others by the heat flux, and we gave that sum's delta function a Gaussian's standard deviation of 0.92 meV, which is four spacings of the lower half of the modes. The modes have Bose–Einstein statistics, and the structure is frozen at every temperature. Anharmonicity, the long free paths of sound waves, any electrons' heat and a film's interfaces are left out.", "known_error": "It usually reads low, and it failed its check on films. For about 55 bulk oxide glasses at room temperature, it gave a median 0.8 of the measured value, and 0.65 to 1.1 for eight in ten. About a quarter of those were measured as diffusivities, which we multiplied by our own heat capacities. For 19 oxide and nitride films the median was 0.8 too, but that range was 0.5 to 1.6, and it predicted the changes between one laboratory's films no better than assuming none. In–Zn and In–Ga–Zn oxides read 0.45 to 0.75, and no oxide of Hf or Zr could be checked. Other temperatures are nearly unchecked, and the cold values can be much lower still, as Si₃N₄'s was at 100 K.", "at_300_k_w_per_m_k": 0.688, "along_x_y_and_z_at_300_k_w_per_m_k": [0.696, 0.671, 0.698], "by_temperature_w_per_m_k": {"100 K": 0.376, "150 K": 0.505, "200 K": 0.591, "250 K": 0.649, "300 K": 0.688, "400 K": 0.734, "500 K": 0.759, "600 K": 0.773}}, "dielectric_response": {"method": "Perturbation theory in r²SCAN+rVV10 by our DFT code, on a shifted 2×2×2 mesh, with the ions' part from the harmonic modes at Γ. One soft mode can dominate that part in a cell.", "known_error": "These weren't themselves checked against measurements. In 356 oxide cells both constants were a median 2% above those of a method in VASP, whose static constant erred by about 25% against measured oxides. That one was 1.6 to 1.8 times too high for five of nine films with much La or Zr, and only 0.4 to 0.6 of the four highest measured constants, those of Nb₂O₅, SrTa₂O₆, LaLuO₃ and a bismuth borate.", "electronic_dielectric_constant": 4.05, "static_dielectric_constant": 19.4, "mean_born_charges_e": {"Ba": 2.74, "Ge": 3.29, "La": 4.13, "O": -2.49, "Zr": 4.86}}, "run_times": ["r²SCAN+rVV10 relaxation, perturbation theory with a field and Allen–Feldman sums in our DFT code (101 atoms): 712 s on 16 vCPUs (AMD EPYC)."]}